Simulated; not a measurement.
{"formula": "C2H6MnO6P2", "space_group": "P-1", "property": "phonon spectrum", "method": {"name": "harmonic phonons by finite displacements in r²SCAN+rVV10", "program": "The DFT code for the forces and phonopy 4.13 for the interpolation, with our own scripts for the force constants and sums", "known_error": "In our tests of r²SCAN on magnetic insulators, mostly with a U, the highest optical frequency at Γ, without any longitudinal shift, was typically 1% from the measured one and at worst 35% (17 crystals), and the entropy, which lacks the spins' part, up to 22% too low (4)."}, "notes": ["The force constants are from frozen waves at 8 distinct wavevectors, on a superlattice that is at least 10 Å across.", "The LO–TO splitting is from Born charges and ε∞ found by perturbation theory with PBEsol+U, on the crystal as relaxed in PBEsol+U, with a U of 3.9 eV on Mn, so the longitudinal modes and the highest frequency are less sure than the rest.", "The sums over the modes are given whether or not the crystal survives to each temperature, and leave out anharmonicity, thermal expansion and the spins' part.", "An instability between the calculated wavevectors could be missed, as could a weak one to a uniform strain.", "The Debye temperature is that of a Debye spectrum with the same mean frequency, and can lie far from the usual one, which rests on the sound waves.", "The dispersion's lines are in the reciprocal axes of the conventional cell, and run from Γ up to the wave that doubles the primitive cell. A point with * is interpolated, which is least sure for the lowest branches, and can make a real mode imaginary. At ζ = 0 the longitudinal modes have their shift for that direction. Only the lowest and the highest modes are listed, and … stands for the rest.", "Wavevectors q are in the reciprocal axes of the conventional cell.", "The remaining notes are on the crystal's structure and ground state.", "Without a U, the gap in r²SCAN+rVV10 of a compound with moments on an open d shell can be several times too narrow.", "r²SCAN+rVV10 can choose the wrong magnetic order, or give one to a crystal that really has none."], "caution": "The crystal's structure or ground state is in some doubt; see the notes after the results.", "structure": {"cell": {"a": 5.456, "b": 7.652, "c": 8.038, "alpha": 83.28, "beta": 75.62, "gamma": 80.56}, "sites": [["Mn", "2i", 0.2024, 0.2969, 0.4927], ["H", "2i", 0.0278, 0.8511, 0.7262], ["H", "2i", 0.1822, 0.3319, 0.9415], ["H", "2i", 0.2572, 0.4998, 0.0473], ["H", "2i", 0.2164, 0.9824, 0.0215], ["H", "2i", 0.2905, 0.6396, 0.3231], ["H", "2i", 0.4647, 0.8053, -0.0035], ["C", "2i", 0.1426, 0.4737, 0.9612], ["C", "2i", 0.4061, 0.9367, 0.0457], ["P", "2i", 0.2437, 0.588, 0.7525], ["P", "2i", 0.3664, 0.9111, 0.2758], ["O", "2i", 0.0916, 0.537, 0.6347], ["O", "2i", 0.1756, 0.7924, 0.7757], ["O", "2i", 0.1836, 0.7603, 0.333], ["O", "2i", 0.2145, 0.0809, 0.3486], ["O", "2i", 0.3854, 0.1563, 0.6745], ["O", "2i", 0.4667, 0.4503, 0.3085]], "relaxed_in": "r²SCAN+rVV10", "starting_structure": "a measured one from the Crystallography Open Database"}, "values": {"has_imaginary_modes": false, "highest_frequency_cm-1": 3099, "optical_frequencies_at_gamma_cm-1": [77, 83, 93, 116, 117, 126, 133, 145, 146, 151, 151, 161, 176, 182, 184, 188, 189, 209, 220, 237, 238, 252, 261, 274, 283, 292, 313, 319, 340, 352, 352, 373, 404, 445, 451, 471, 471, 477, 481, 499, 499, 506, 530, 536, 558, 718, 742, 754, 761, 786, 797, 802, 810, 849, 852, 880, 883, 894, 898, 943, 973, 1020, 1032, 1048, 1054, 1063, 1073, 1083, 1091, 1104, 1112, 1166, 1186, 1198, 1209, 1271, 1278, 1295, 1306, 1317, 1324, 1342, 1353, 1414, 1434, 1450, 1456, 2889, 2891, 2951, 2967, 3022, 3035, 3035, 3047, 3077, 3083, 3096, 3099], "frequencies_at_zone_boundary_cm-1": {"q = (0, 0, 1/2)": [35, 58, 64, 81, 98, 105, 107, 117, 125, 130, 136, 144, 145, 154, 156, 170, 179, 183, 194, 198, 209, 212, 232, 240, 254, 259, 270, 273, 299, 323, 324, 339, 348, 354, 374, 413, 441, 458, 468, 474, 476, 483, 503, 505, 516, 527, 544, 561, 719, 742, 756, 766, 792, 796, 805, 807, 850, 856, 880, 889, 894, 901, 949, 972, 1032, 1048, 1054, 1056, 1065, 1070, 1082, 1091, 1103, 1114, 1169, 1184, 1200, 1213, 1275, 1276, 1295, 1304, 1318, 1325, 1347, 1350, 1414, 1435, 1450, 1456, 2887, 2894, 2960, 2960, 3022, 3035, 3035, 3047, 3077, 3083, 3096, 3099], "q = (1/2, 1/2, 0)": [62, 80, 90, 95, 102, 107, 121, 122, 128, 134, 138, 143, 154, 155, 168, 170, 172, 184, 194, 206, 206, 219, 234, 239, 257, 258, 276, 282, 293, 313, 320, 348, 352, 359, 373, 422, 446, 460, 466, 472, 477, 481, 496, 499, 513, 523, 543, 554, 722, 739, 755, 762, 792, 796, 800, 806, 848, 854, 880, 883, 896, 904, 946, 968, 1021, 1029, 1034, 1046, 1050, 1070, 1096, 1102, 1116, 1151, 1173, 1195, 1202, 1206, 1277, 1286, 1295, 1300, 1309, 1330, 1343, 1361, 1426, 1431, 1451, 1454, 2886, 2886, 2971, 2986, 3024, 3034, 3035, 3048, 3077, 3083, 3096, 3099], "q = (0, 1/2, 0)": [62, 63, 68, 84, 88, 99, 107, 122, 131, 132, 142, 142, 152, 154, 155, 176, 176, 180, 190, 198, 207, 220, 231, 240, 244, 271, 282, 283, 292, 311, 323, 344, 345, 351, 374, 405, 452, 460, 465, 475, 478, 480, 491, 513, 516, 540, 543, 553, 722, 739, 757, 761, 791, 794, 800, 812, 851, 851, 884, 886, 894, 899, 953, 975, 1032, 1042, 1049, 1052, 1066, 1073, 1090, 1091, 1103, 1118, 1165, 1198, 1206, 1210, 1273, 1289, 1297, 1303, 1318, 1324, 1344, 1349, 1422, 1424, 1453, 1456, 2911, 2931, 2963, 2970, 3023, 3035, 3035, 3047, 3079, 3082, 3096, 3099], "q = (1/2, 0, 1/2)": [66, 70, 85, 91, 100, 111, 122, 127, 133, 134, 141, 148, 151, 156, 166, 174, 174, 190, 191, 208, 209, 214, 229, 237, 255, 262, 264, 283, 296, 307, 320, 345, 353, 363, 385, 407, 450, 456, 466, 471, 474, 482, 489, 497, 526, 528, 538, 556, 723, 739, 757, 762, 791, 792, 798, 810, 849, 856, 881, 886, 897, 901, 945, 966, 1023, 1030, 1040, 1048, 1062, 1063, 1097, 1104, 1113, 1141, 1176, 1198, 1205, 1212, 1277, 1277, 1298, 1301, 1306, 1328, 1343, 1361, 1424, 1428, 1452, 1453, 2905, 2912, 2957, 2969, 3024, 3034, 3035, 3047, 3079, 3082, 3096, 3099], "q = (0, 1/2, 1/2)": [67, 81, 83, 88, 96, 106, 112, 113, 133, 136, 138, 146, 152, 155, 155, 161, 164, 185, 192, 193, 212, 218, 230, 238, 245, 260, 273, 285, 293, 306, 326, 338, 340, 357, 377, 406, 454, 463, 467, 475, 476, 482, 497, 508, 517, 524, 550, 560, 723, 741, 756, 760, 796, 798, 801, 804, 850, 856, 881, 887, 895, 901, 956, 976, 1032, 1037, 1044, 1054, 1062, 1082, 1090, 1099, 1104, 1116, 1168, 1186, 1206, 1209, 1275, 1287, 1297, 1302, 1318, 1325, 1341, 1350, 1422, 1424, 1454, 1456, 2917, 2936, 2938, 2953, 3022, 3035, 3036, 3047, 3078, 3082, 3096, 3099], "q = (1/2, 1/2, 1/2)": [69, 86, 89, 97, 101, 104, 112, 122, 126, 132, 139, 145, 150, 163, 170, 172, 176, 187, 189, 198, 214, 223, 236, 239, 252, 263, 265, 283, 292, 310, 318, 348, 354, 366, 380, 406, 446, 452, 472, 473, 477, 481, 494, 500, 510, 532, 536, 561, 721, 741, 756, 762, 785, 794, 801, 808, 849, 856, 878, 883, 895, 904, 947, 967, 1022, 1030, 1031, 1050, 1053, 1066, 1098, 1101, 1114, 1152, 1175, 1194, 1198, 1205, 1274, 1291, 1295, 1301, 1306, 1328, 1351, 1351, 1426, 1431, 1451, 1454, 2886, 2886, 2968, 2988, 3024, 3034, 3035, 3048, 3077, 3083, 3096, 3099], "q = (1/2, 0, 0)": [70, 74, 83, 102, 102, 111, 121, 126, 133, 136, 136, 148, 152, 154, 159, 173, 179, 185, 189, 204, 210, 218, 231, 239, 246, 268, 269, 276, 302, 307, 328, 344, 350, 356, 376, 420, 452, 461, 465, 473, 477, 480, 488, 496, 515, 526, 544, 550, 724, 738, 757, 758, 796, 797, 799, 806, 847, 856, 880, 888, 897, 904, 944, 967, 1026, 1029, 1039, 1048, 1050, 1073, 1098, 1102, 1117, 1139, 1171, 1198, 1205, 1216, 1275, 1279, 1297, 1298, 1307, 1328, 1347, 1364, 1424, 1428, 1451, 1453, 2908, 2910, 2953, 2971, 3024, 3034, 3035, 3048, 3079, 3082, 3097, 3099]}, "dispersion_cm-1": {"(ζ, 0, 0)": {"ζ = 0": [0, 0, 0, 77, 84, 93, 116, 118, 127, 133, 145, 146, 151, 159, 161, 178, 184, "…", 3047, 3077, 3083, 3096, 3099], "ζ = 1/4*": [43, 58, 70, 88, 97, 109, 110, 119, 129, 131, 136, 145, 152, 160, 164, "…", 3047, 3078, 3083, 3096, 3099], "ζ = 1/2": [70, 74, 83, 102, 102, 111, 121, 126, 133, 136, 136, 148, 152, 154, 159, "…", 3047, 3079, 3082, 3097, 3099]}, "(0, ζ, 0)": {"ζ = 0": [0, 0, 0, 77, 84, 93, 116, 117, 126, 133, 145, 147, 151, 157, 161, 178, 183, "…", 3047, 3077, 3083, 3096, 3099], "ζ = 1/4*": [31, 39, 64, 82, 88, 100, 110, 112, 118, 133, 140, 147, 151, 157, 163, "…", 3047, 3078, 3083, 3096, 3099], "ζ = 1/2": [62, 63, 68, 84, 88, 99, 107, 122, 131, 132, 142, 142, 152, 154, 155, "…", 3047, 3079, 3082, 3096, 3099]}, "(0, 0, ζ)": {"ζ = 0": [0, 0, 0, 77, 84, 93, 116, 117, 126, 133, 145, 148, 151, 154, 161, 178, 182, "…", 3048, 3077, 3083, 3096, 3099], "ζ = 1/4*": [22, 36, 66, 74, 87, 99, 111, 118, 124, 126, 142, 144, 151, 154, 157, "…", 3047, 3077, 3083, 3096, 3099], "ζ = 1/2": [35, 58, 64, 81, 98, 105, 107, 117, 125, 130, 136, 144, 145, 154, 156, "…", 3047, 3077, 3083, 3096, 3099]}}, "density_of_states": {"bin_width_cm-1": 200, "percent_of_modes": [19, 15, 13, 6, 9, 12, 10, 4, 0, 0, 0, 0, 0, 0, 4, 8]}, "mean_frequency_cm-1": 928, "mean_frequency_by_element_cm-1": {"Mn": 184, "H": 1640, "C": 794, "P": 610, "O": 491}, "debye_temperature_of_the_mean_frequency_K": 1781, "widest_gap_cm-1": 1426, "branch_groups": [{"branches": 31, "range_cm-1": [0, 328], "kinetic_energy_percent": {"O": 52, "Mn": 18, "P": 13, "C": 11}}, {"branches": 3, "range_cm-1": [338, 366], "kinetic_energy_percent": {"O": 64, "H": 14, "P": 10}}, {"branches": 1, "range_cm-1": [372, 385], "kinetic_energy_percent": {"O": 63, "C": 23}}, {"branches": 1, "range_cm-1": [403, 422], "kinetic_energy_percent": {"O": 66, "C": 23}}, {"branches": 12, "range_cm-1": [441, 562], "kinetic_energy_percent": {"O": 63, "P": 21}}, {"branches": 1, "range_cm-1": [718, 724], "kinetic_energy_percent": {"H": 77, "C": 17}}, {"branches": 1, "range_cm-1": [738, 745], "kinetic_energy_percent": {"H": 76, "C": 17}}, {"branches": 2, "range_cm-1": [754, 767], "kinetic_energy_percent": {"C": 43, "P": 25, "H": 16, "O": 15}}, {"branches": 4, "range_cm-1": [785, 812], "kinetic_energy_percent": {"H": 56, "C": 25, "O": 12}}, {"branches": 2, "range_cm-1": [847, 858], "kinetic_energy_percent": {"H": 87, "O": 11}}, {"branches": 4, "range_cm-1": [878, 904], "kinetic_energy_percent": {"O": 35, "H": 31, "C": 17, "P": 17}}, {"branches": 2, "range_cm-1": [943, 976], "kinetic_energy_percent": {"O": 63, "P": 29}}, {"branches": 10, "range_cm-1": [1019, 1152], "kinetic_energy_percent": {"O": 38, "H": 25, "P": 21, "C": 17}}, {"branches": 1, "range_cm-1": [1165, 1176], "kinetic_energy_percent": {"O": 54, "P": 38}}, {"branches": 3, "range_cm-1": [1184, 1237], "kinetic_energy_percent": {"H": 53, "O": 18, "C": 16, "P": 13}}, {"branches": 6, "range_cm-1": [1271, 1330], "kinetic_energy_percent": {"H": 79, "C": 16}}, {"branches": 2, "range_cm-1": [1340, 1364], "kinetic_energy_percent": {"H": 87}}, {"branches": 2, "range_cm-1": [1414, 1436], "kinetic_energy_percent": {"H": 92}}, {"branches": 2, "range_cm-1": [1450, 1457], "kinetic_energy_percent": {"H": 93}}, {"branches": 5, "range_cm-1": [2883, 3025], "kinetic_energy_percent": {"H": 94}}, {"branches": 2, "range_cm-1": [3034, 3036], "kinetic_energy_percent": {"H": 95}}, {"branches": 1, "range_cm-1": [3047, 3048], "kinetic_energy_percent": {"H": 95}}, {"branches": 2, "range_cm-1": [3077, 3083], "kinetic_energy_percent": {"H": 91}}, {"branches": 2, "range_cm-1": [3096, 3099], "kinetic_energy_percent": {"H": 91}}], "zero_point_energy_meV_per_atom": 172.6, "vibrational_free_energy_meV_per_atom": {"50 K": 173, "100 K": 172, "200 K": 166, "298 K": 156, "600 K": 102, "1000 K": -11}, "vibrational_entropy_J_per_K_mol_atoms": {"50 K": 0.8, "100 K": 3.1, "200 K": 7.8, "298 K": 11.9, "600 K": 22.1, "1000 K": 31.9}, "isochoric_heat_capacity_J_per_K_mol_atoms": {"50 K": 1.9, "100 K": 4.8, "200 K": 8.8, "298 K": 11.7, "600 K": 17.4, "1000 K": 20.7}, "isochoric_specific_heat_at_298_K_J_per_g_K": 0.82, "mean_on_site_force_constant_N_per_m": {"Mn": 137, "H": 216, "C": 745, "P": 966, "O": 380}, "rms_displacement_along_one_axis_at_298_K_Å": {"Mn": 0.095, "H": 0.176, "C": 0.112, "P": 0.088, "O": 0.117}, "rms_displacement_along_one_axis_at_0_K_Å": {"Mn": 0.046, "H": 0.133, "C": 0.063, "P": 0.044, "O": 0.064}, "rms_displacement_by_axis_at_298_K_Å": {"Mn": {"a": 0.094, "b": 0.092, "c": 0.098}, "H": {"a": 0.175, "b": 0.184, "c": 0.174}, "C": {"a": 0.109, "b": 0.132, "c": 0.096}, "P": {"a": 0.087, "b": 0.091, "c": 0.088}, "O": {"a": 0.111, "b": 0.109, "c": 0.129}}}, "ground_state": {"method": "r²SCAN+rVV10", "program": "dft", "energy_above_hull_meV_per_atom": 34, "magnetic_order": "ferromagnetic", "kind_of_order_is_decided_in_this_method": false}, "notes_on_the_results": {"notes": ["The optical frequencies at Γ are without the shift of the longitudinal modes, which takes none above the highest.", "The zone's boundary is listed only where a wave doubles the cell. The softest mode there has 48% of its kinetic energy on O, 25% on Mn and 23% on P.", "The forces are those of its calculated ferromagnetic order at 0 K.", "The remaining notes are on the crystal's structure and ground state.", "The magnetic order is undecided, since the lowest states are too close to rank with confidence.", "The gap depends on the order: in r²SCAN+rVV10 and on the same k-points, another state, with opposed spins and no net moment, has a gap that is 0.14 eV wider."]}, "run_times": {"this_property": ["r²SCAN+rVV10 single point, 460 runs (spin-polarised): from 12 s (34 atoms, 48 k-points) to 1.9 min (68 atoms, 24 k-points) on 16 vCPUs, summing to 4.0 h.", "PBEsol+U single point, 2 runs (34 atoms, spin-polarised): 9 s (40 k-points) and 22 s (144 k-points) on 16 vCPUs (AMD EPYC).", "PBEsol+U relaxation (34 atoms, 40 k-points, spin-polarised, 8 steps): 23 s on 16 vCPUs (AMD EPYC).", "PBEsol+U single point with band energies, 3 runs (34 atoms, 144 k-points, spin-polarised): from 23 s (bands at 15 k-points) to 33 s (bands at 132 k-points) on 16 vCPUs (AMD EPYC), summing to 85 s.", "PBEsol+U DFPT permittivity and Born charges with their ground state (34 atoms, 40 k-points, further k-points of its own for the field's response, spin-polarised): 67 s on 16 vCPUs (AMD EPYC).", "phonopy, phonon spectrum and thermal properties from given force constants (34 atoms): 57 s on 4 vCPUs (Intel Xeon).", "phonopy, phonon density of states from given force constants (34 atoms): 19 s on 4 vCPUs (Intel Xeon).", "phonopy, phonon dispersion from given force constants (34 atoms): 3 s on 4 vCPUs (Intel Xeon).", "Together these used 65 vCPU-hours."]}}